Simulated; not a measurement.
{"formula": "HfPd5Ag2", "space_group": "I4/mmm", "property": "Bader charges", "method": {"name": "r²SCAN, with Bader's analysis of the density", "program": "our DFT code", "known_error": "In our tests on over 100 crystals, our DFT code's and VASP's mean charges of an element differed by 0.01 e in the median, and by about 0.3 e at most, in perchlorates, where our DFT code's match a calculation with all the electrons."}, "notes": ["Sites are numbered by element in the order of the structure's list, and are given only where an element's atoms differ by 0.05 e or more.", "A Bader charge is not an oxidation state: in a salt it's usually smaller, and in an alloy it also counts how the atoms share the space.", "Our own script averages the atoms' charges, and gives any maximum of the density on a bond between two like atoms of a non-metal or metalloid to those atoms.", "Electrons between the atoms, as in an electride, count as an atom's unless the density has a maximum there.", "The values leave out spin–orbit coupling."], "values": {"mean_charges_e": {"Hf": 1.87, "Pd": -0.4, "Ag": 0.08}, "charges_of_unlike_sites_e": {"Pd1": -0.47, "Pd2": -0.39}, "mean_basin_volumes_Å3": {"Hf": 12.3, "Pd": 16.7, "Ag": 16.0}}, "structure": {"cell": {"a": 4.06, "c": 15.486}, "sites": [["Hf", "2a", 0, 0, 0], ["Pd", "2b", 0, 0, 0.5], ["Pd", "8g", 0, 0.5, 0.1217], ["Ag", "4e", 0, 0, 0.2515]], "relaxed_in": "r²SCAN", "starting_structure": "a calculated one from the Alexandria database"}, "ground_state": {"method": "r²SCAN", "program": "our DFT code", "energy_above_hull_meV_per_atom": 0, "magnetic_order": "none"}, "run_times": {"this_property": ["Our DFT code, r²SCAN single point with Bader charges (8 atoms, 800 k-points): 29 s on 4 vCPUs (AMD EPYC)."]}}